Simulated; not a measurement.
{"formula": "K2SnCl6", "space_group": "P2_1/c", "property": "dielectric response", "method": {"name": "r²SCAN perturbation theory for the field, and r²SCAN+rVV10 finite displacements for the vibrations, at 0 K", "program": "dft", "known_error": "In our tests against measurements, in r²SCAN, electronic permittivities of main-group and closed-shell compounds were typically 4% too high (65 crystals), and static ones under 20 were 4% off (85, mostly measured at room temperature)."}, "notes": ["The indices and the reflectance, at normal incidence, hold well below the gap and above the vibrations, and the polarisability is by Clausius and Mossotti's relation. A single permittivity is a mean over directions, and the single index and the reflectance follow from the mean electronic permittivity. The principal indices are listed lowest first, and the birefringence is their spread.", "Tensors have x along a and y in the plane of a and b, and a Born tensor is that of the atom at its site's listed position, with a row for each direction of the field. An element's sites are numbered in the structure's order.", "The listed frequencies are harmonic, at Γ and transverse, with each degenerate set given once. Stability away from Γ wasn't calculated.", "The values leave out spin–orbit coupling.", "The remaining notes are on the crystal's structure and ground state.", "The gap of a halide in r²SCAN+rVV10 is typically 25 to 35% too narrow, by our tests."], "structure": {"cell": {"a": 6.971, "b": 7.027, "c": 12.095, "beta": 124.76}, "sites": [["K", "4e", 0.2633, 0.044, 0.7514], ["Sn", "2a", 0, 0, 0], ["Cl", "4e", 0.1887, 0.0006, 0.2431], ["Cl", "4e", 0.2287, 0.7197, 0.0237], ["Cl", "4e", 0.3086, 0.2065, 0.0293]], "relaxed_in": "r²SCAN+rVV10", "starting_structure": "a calculated one from the Materials Project"}, "values": {"static_permittivity": 5.6, "electronic_permittivity": 2.81, "ionic_permittivity": 2.79, "refractive_index": 1.68, "principal_refractive_indices": [1.674, 1.676, 1.677], "birefringence": 0.003, "reflectance_below_the_gap": 0.064, "electronic_polarisability_Å3_per_formula_unit": 21.8, "static_permittivity_tensor": [[5.63, 0, 0.01], [0, 5.65, 0], [0.01, 0, 5.51]], "electronic_permittivity_tensor": [[2.8, 0, 0], [0, 2.81, 0], [0, 0, 2.81]], "born_charges_e": [{"site": "K", "mean": 1.21, "tensor": [[1.21, -0.04, 0.03], [-0.05, 1.2, -0.04], [-0.01, -0.05, 1.23]]}, {"site": "Sn", "mean": 3.5, "tensor": [[3.5, -0.02, 0.04], [0.01, 3.51, 0], [0.01, 0.02, 3.49]]}, {"site": "Cl1", "mean": -0.98, "tensor": [[-0.79, 0, 0.1], [-0.02, -0.74, -0.01], [0.14, -0.03, -1.42]]}, {"site": "Cl2", "mean": -0.99, "tensor": [[-0.97, 0.34, -0.09], [0.31, -1.24, 0.09], [-0.06, 0.05, -0.78]]}, {"site": "Cl3", "mean": -0.99, "tensor": [[-1.21, -0.29, -0.07], [-0.33, -0.98, -0.07], [-0.06, -0.05, -0.78]]}], "infrared_active_frequencies_cm-1": [45, 48, 69, 75, 82, 82, 95, 100, 105, 116, 117, 125, 126, 133, 134, 166, 167, 168, 170, 171, 175, 306, 306, 307, 309, 311, 316], "permittivity_that_each_adds": [0.03, 0.04, 0.0, 0.0, 0.3, 0.34, 0.4, 0.25, 0.17, 0.01, 0.0, 0.02, 0.01, 0.0, 0.02, 0.16, 0.14, 0.25, 0.08, 0.16, 0.03, 0.12, 0.12, 0.03, 0.01, 0.11, 0.0], "other_optical_frequencies_cm-1": [43, 50, 53, 53, 64, 76, 87, 89, 90, 100, 111, 125, 160, 164, 170, 171, 175, 177, 241, 242, 243, 274, 304, 310], "highest_polar_longitudinal_frequency_cm-1": 334}, "measured": ["Measured on K2SnCl6 (Fm-3m): highest zone-centre phonon 322 cm⁻¹ (powder, Raman spectroscopy).", "Measured on K2SnCl6 (I1_1 type, Fm-3m): refractive index 1.6574 (at 589 nm)."], "ground_state": {"method": "r²SCAN+rVV10", "program": "dft", "energy_above_hull_meV_per_atom": 0, "magnetic_order": "none"}, "notes_on_the_results": {"notes": ["Of the 2.79 that the ions add to the mean permittivity, 0.40 comes from the vibration at 95 cm⁻¹ (kinetic energy 76% K, 14% Sn and 10% Cl), 0.34 from that at 82 cm⁻¹ (66% K and 24% Cl) and 0.30 from that at 82 cm⁻¹ (73% K and 20% Cl). The polar vibrations' mean frequency, weighted by what each adds and taken over inverse squares, is 112 cm⁻¹. That leaves out those under 82 cm⁻¹, which together add only 0.07.", "The lowest optical vibration's kinetic energy is 54% Cl and 46% K, and the highest one's 70% Cl and 30% Sn.", "The structure's symmetry forbids piezoelectricity."]}, "run_times": {"this_property": ["r²SCAN+rVV10 finite-difference Γ-point phonons with their ground state (18 atoms, 24 k-points): 2.6 min on 16 vCPUs (Intel Xeon).", "r²SCAN DFPT permittivity and Born charges with their ground state (18 atoms, 24 k-points, further k-points of its own for the field's response): 17 s on 16 vCPUs (AMD EPYC).", "Together these used 46 vCPU-minutes."]}}